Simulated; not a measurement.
{"formula": "Ti3Fe4Ge4", "space_group": "Immm", "property": "orbital make-up of the electronic states", "method": {"name": "r²SCAN, with Löwdin's projections of the states", "program": "our DFT code", "known_error": "In our tests on 61 crystals, our DFT code and VASP agreed within 0.05 eV on a centre and 1 point on a share nine times in ten, but another choice of orbitals often changes a share by 10 to 60% of itself, and typically moves a centre by 0.1 eV, or by 0.3 for an early metal's d and 0.7 for a metal's p."}, "notes": ["Our DFT code projects the states on free atoms' orbitals, made orthogonal by Löwdin's method, and our own script averages over energy, so counts and shares are approximate.", "A shell's centre is the mean energy of the middle 80% of its filled states, over all its element's atoms, and its marks are the means around their 10% and 90% points. Its count includes its share of the bonds, so a formally empty shell has one too.", "Energies are from the Fermi level, and states are counted down to −12 eV, or −17 for Ti 3d, Ge 4s and Ge 4p. A shell may have gaps between its marks, so its centre is a mean and needn't be a level. Weight in a distant band can pull a mark far out, and the centre too.", "Densities of states are of both spins, and are converged to about 5%, except beside narrow peaks and in dips. Those at the Fermi level are averaged over about 0.1 eV, so beside a steep edge they take in its tail.", "The rest of the states lies in shells that aren't named, such as most elements' outer s, or in no orbital, as between the atoms. Most metals' empty p shells aren't projected on, so their neighbours' counts and shares take in part of that weight.", "The remaining notes are on the crystal's structure and ground state.", "r²SCAN puts the magnetic metals Cr, Fe and Co too low in energy beside many of their compounds, so one that has been made can seem unstable, most of all where that element is among its competing phases.", "r²SCAN can give a metal moments that are too large, or that the real one lacks, and can choose the wrong order."], "values": {"filled_shells": {"Ti 3d": {"electrons_per_atom": 2.9, "centre_eV": -1.87, "lower_mark_eV": -5.4, "upper_mark_eV": -0.4}, "Fe 3d": {"electrons_per_atom": 6.8, "centre_eV": -2.63, "lower_mark_eV": -4.5, "upper_mark_eV": -0.8}, "Ge 4s": {"electrons_per_atom": 1.4, "centre_eV": -9.59, "lower_mark_eV": -11.0, "upper_mark_eV": -5.7}, "Ge 4p": {"electrons_per_atom": 3.3, "centre_eV": -3.67, "lower_mark_eV": -6.1, "upper_mark_eV": -1.3}}, "states_at_the_fermi_level_per_eV_per_atom": 0.53, "mean_states_per_eV_per_atom_in_ranges_from_the_fermi_level": {"−1.5 to 0 eV": 0.76, "−0.3 to 0 eV": 0.52, "0 to 0.3 eV": 0.51, "0 to 1.5 eV": 0.89}, "shares_at_the_fermi_level_percent": {"Ti 3d": 47, "Fe 3d": 40, "Ge 4p": 9, "the rest": 4}, "states_at_the_fermi_level_per_eV_per_atom_of_its_element": {"Ti 3d": 0.91, "Fe 3d": 0.59, "Ge 4s": 0.005, "Ge 4p": 0.13}}, "structure": {"cell": {"a": 3.537, "b": 6.959, "c": 12.862}, "sites": [["Ti", "2a", 0, 0, 0], ["Ti", "4j", 0.5, 0, 0.3802], ["Fe", "8l", 0, 0.2921, 0.3243], ["Ge", "4h", 0, 0.1954, 0.5], ["Ge", "4i", 0, 0, 0.2196]], "relaxed_in": "r²SCAN", "starting_structure": "a calculated one from the Alexandria database"}, "ground_state": {"method": "r²SCAN", "program": "our DFT code", "energy_above_hull_meV_per_atom": 101, "magnetic_order": "antiferromagnetic"}, "notes_on_the_results": {"notes": ["Within 1.5 eV of the Fermi level the density of states, per eV and atom and averaged over about 0.1 eV, is highest (1.38) at +1.30 eV. Within 1.5 eV of the Fermi level it is lowest (0.46) at +0.35 eV."]}, "run_times": {"this_property": ["Our DFT code, r²SCAN single point with density of states (11 atoms, 10×10×10 k-mesh, 19×19×19 k-mesh for the density of states, spin-polarised): 4.8 min on 16 vCPUs (AMD EPYC)."]}}